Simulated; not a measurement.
{"formula": "Cs3ICl2", "space_group": "P-3m1", "property": "orbital make-up of the electronic states", "method": {"name": "r²SCAN+rVV10, with Löwdin's projections of the states", "program": "our DFT code", "known_error": "In our tests on 61 crystals, our DFT code and VASP agreed within 0.05 eV on a centre and 1 point on a share nine times in ten, but another choice of orbitals often changes a share by 10 to 60% of itself, and typically moves a centre by 0.1 eV, or by 0.3 for an early metal's d and 0.7 for a metal's p."}, "notes": ["Our DFT code projects the states on free atoms' orbitals, made orthogonal by Löwdin's method, and our own script averages over energy, so counts and shares are approximate.", "A shell's centre is the mean energy of the middle 80% of its filled states, over all its element's atoms, and its marks are the means around their 10% and 90% points. Its count includes its share of the bonds, so a formally empty shell has one too.", "Energies are from the valence-band top, and states are counted down to −17 eV. A shell may have gaps between its marks, so its centre is a mean and needn't be a level. Weight in a distant band can pull a mark far out, and the centre too.", "The shares of the highest filled and the lowest empty state are means over any states that are degenerate with them. Those within 0.3 eV can differ, since a flatter band nearby can outweigh that state.", "The empty d shell of Cs isn't projected on, so the other atoms' shares take in part of that weight.", "These states are calculated without spin–orbit coupling, which would split Cs 5p and I 5p.", "The remaining notes are on the crystal's structure and ground state.", "The gap of a halide in r²SCAN+rVV10 is typically 25 to 35% too narrow, by our tests.", "With spin–orbit coupling a gap in r²SCAN+rVV10 is usually too narrow, so it needn't be nearer the real one than the gap without."], "caution": "Some of these results are doubtful; see the notes after them.", "values": {"filled_shells": {"Cs 5p": {"electrons_per_atom": 6.0, "centre_eV": -6.86, "lower_mark_eV": -7.0, "upper_mark_eV": -6.8}, "I 5p": {"electrons_per_atom": 5.7, "centre_eV": -0.32, "lower_mark_eV": -0.6, "upper_mark_eV": -0.1}, "Cl 3p": {"electrons_per_atom": 5.8, "centre_eV": -1.3, "lower_mark_eV": -1.5, "upper_mark_eV": -1.2}}, "shares_within_0.3_eV_of_the_valence_band_top_percent": {"I 5p": 96, "Cl 3p": 1, "the rest": 3}, "shares_within_0.3_eV_of_the_conduction_band_bottom_percent": {"Cl 3p": 1, "I 5p": 1, "the rest": 98}, "shares_of_the_highest_filled_state_percent": {"I 5p": 97, "Cl 3p": 1, "the rest": 1}, "shares_of_the_lowest_empty_state_percent": {"the rest": 100}}, "structure": {"cell": {"a": 5.068, "c": 12.377}, "sites": [["Cs", "1a", 0, 0, 0], ["Cs", "2d", "1/3", "2/3", 0.3056], ["I", "1b", 0, 0, 0.5], ["Cl", "2d", "1/3", "2/3", 0.8474]], "relaxed_in": "r²SCAN+rVV10", "starting_structure": "a calculated one from the Open Quantum Materials Database"}, "ground_state": {"method": "r²SCAN+rVV10", "program": "our DFT code", "energy_above_hull_meV_per_atom": 48, "magnetic_order": "none"}, "notes_on_the_results": {"notes": ["The highest energy at which Cs 5p holds most of the states is −6.68 eV, and the next band begins 5.05 eV above that.", "The rest of the states lies in shells that aren't named, such as most elements' outer s, or in no orbital, as between the atoms. At the conduction-band bottom it is so large that the named shells are a poor description. Most metals' empty p shells aren't projected on, so their neighbours' counts and shares take in part of that weight."]}, "run_times": {"this_property": ["Our DFT code, r²SCAN+rVV10 single point with density of states (6 atoms, 108 k-points, 845-point k-mesh for the density of states): 11 s on 16 vCPUs (AMD EPYC)."]}}